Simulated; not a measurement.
{"material": "Ag(111) on MoC(10−10) (tungsten carbide structure)", "family": "metal films on conducting carbides and nitrides", "design": {"metal": "Ag(111)", "substrate": "MoC(10-10)"}, "interface": "Ag(111) on MoC(10−10) (tungsten carbide structure)", "metal_structure": "fcc", "model": "A clean film on a clean face, at 0 K. It is strained to a common cell with at least six of its atoms to a layer, and never to a smaller one or a multiple of that, even where the two lattices match, so it usually meets the face at many different sites. The work of adhesion is the work to part them, or twice the metal's surface energy if that is less. The contact angle follows from it by the Young–Dupré equation.", "method": "r²SCAN+rVV10 with PAW at 450 eV, in the DFT code. The learned potential PET-MAD searched for the face's reconstruction and the film's placing, and DFT relaxed the lowest that it found, with the ceramic's lower half held and the film's outer layers rigid. There is no dipole correction. Each material's crystal and surface energy, and an insulator's band edges, were calculated once beforehand, and aren't among this design's timed runs.", "check_against_measurements": {"summary": "The work of adhesion was compared with published wetting, mostly read at second hand (Samsonov 1980, Xiao 1996, Nicholas 1998, Frage 2002, and others). Nearly all is of liquid drops, whose works were divided by 0.78, the median ratio of the liquids' measured tensions to the calculated surface energies. Only six pairs on these crystals were scored, too few for a verdict. Changes between Ag, Cu, Co and Ni on TiN were 0.89 J/m² off, against 1.68 for predicting none. The one change of substrate was 2.7 J/m² off, against a single doubtful angle for Co on ZrN, so the least change is supported only for a change of metal. On TiN and TiC, Ag, Cu, Co and Sn came out 0.5 to 1.2 J/m² too high. Pairs that reacted in the laboratory or were disputed were left out, though some are allowed here, such as Co on TiC. The angle was not scored, and the height is unchecked. Those six are all on the rock salt structure. Two that were found later, Cu on Mo₂C and Ag on Ti₂SnC, were missed by 0.1 and 0.2 J/m². The second was calculated to wet fully, so its value is just twice silver's surface energy. The other structures are unchecked, as are films of Sb, Bi and compounds.", "properties": {"work of adhesion": {"bar": "missed, with an error in a change of 1.30 J/m² where at most 0.45 was allowed, on 4 independent changes where 8 were needed", "least_change_taken_as_resolved": "1.5 J/m²"}}}, "work_of_adhesion_J_per_m2": 2.34, "work_to_part_J_per_m2": 2.34, "work_to_part_before_sides_relax_J_per_m2": 2.44, "work_to_part_by_PET_MAD_J_per_m2": 1.92, "given_back_as_sides_relax_J_per_m2": {"film": 0.02, "ceramic": 0.08}, "contact_angle_degrees": 27, "metal_surface_energy_J_per_m2": 1.24, "ceramic_surface_energy_mean_of_both_faces_J_per_m2": 3.73, "first_layer_above_highest_ceramic_atom_angstrom": 2.03, "first_layer_to_nearest_ceramic_atom": {"Ag–Mo": {"least_angstrom": 2.85, "mean_angstrom": 3.02, "film_atoms": 12, "film_atoms_near_the_least": 10, "near_means_within_angstrom": 0.35}, "Ag–C": {"least_angstrom": 2.18, "mean_angstrom": 2.32, "film_atoms": 12, "film_atoms_near_the_least": 11, "near_means_within_angstrom": 0.35}}, "in_the_top_angstrom_of_a_cell_of_the_bare_face": "1 C and 1 Mo", "area_angstrom2": 90.0, "film_principal_strains": [0.0487, -0.0058], "angle_as_laid_between_film_shortest_in_plane_bond_and_face_shortest_repeat_degrees": 19.0, "k_mesh": [3, 3, 1], "crystals": ["MoC is indexed in P-6m2, with a = 2.906 Å, c = 2.815 Å, as DFT relaxed it. It started from the Materials Project's entry mp-2305, which PET-MAD relaxed first."], "structure_relaxed_by_PET_MAD": {"cell_angstrom": [[2.906, -8.445, 0.0], [8.718, 5.63, 0.0], [0.0, 0.0, 28.337]], "elements": ["Mo", "Mo", "Mo", "Mo", "Mo", "Mo", "Mo", "Mo", "Mo", "Mo", "Mo", "C", "C", "C", "C", "C", "C", "C", "C", "C", "C", "C", "Mo", "Mo", "Mo", "Mo", "Mo", "Mo", "Mo", "Mo", "Mo", "Mo", "Mo", "C", "C", "C", "C", "C", "C", "C", "C", "C", "C", "C", "Mo", "Mo", "Mo", "Mo", "Mo", "Mo", "Mo", "Mo", "Mo", "Mo", "Mo", "C", "C", "C", "C", "C", "C", "C", "C", "C", "C", "C", "Mo", "Mo", "Mo", "Mo", "Mo", "Mo", "Mo", "Mo", "Mo", "Mo", "Mo", "C", "C", "C", "C", "C", "C", "C", "C", "C", "C", "C", "Ag", "Ag", "Ag", "Ag", "Ag", "Ag", "Ag", "Ag", "Ag", "Ag", "Ag", "Ag", "Ag", "Ag", "Ag", "Ag", "Ag", "Ag", "Ag", "Ag", "Ag", "Ag", "Ag", "Ag", "Ag", "Ag", "Ag", "Ag", "Ag", "Ag", "Ag", "Ag", "Ag", "Ag", "Ag", "Ag", "Ag", "Ag", "Ag", "Ag", "Ag", "Ag", "Ag", "Ag", "Ag", "Ag", "Ag", "Ag"], "positions_angstrom": [[4.364, -4.221, 5.885], [1.458, -4.221, 5.885], [7.27, -1.406, 5.885], [4.364, -1.406, 5.885], [1.458, -1.406, 5.885], [7.27, 1.409, 5.885], [4.364, 1.409, 5.885], [4.364, -7.036, 5.885], [10.176, -1.406, 5.885], [7.27, 4.224, 5.885], [7.27, -4.221, 5.885], [2.91, -2.814, 5.5], [8.722, 2.816, 5.5], [5.816, 0.001, 5.5], [2.91, 0.001, 5.5], [0.004, 0.001, 5.5], [5.816, 2.816, 5.5], [5.816, -5.629, 5.5], [2.91, -5.629, 5.5], [8.722, 0.001, 5.5], [8.722, -2.814, 5.5], [5.816, -2.814, 5.5], [5.812, -5.63, 8.004], [2.906, -5.63, 8.004], [8.718, -2.815, 8.004], [5.812, -2.815, 8.004], [2.906, -2.815, 8.004], [8.718, -0.0, 8.004], [5.812, -0.0, 8.004], [2.906, -0.0, 8.004], [0.0, -0.0, 8.004], [8.718, 2.814, 8.004], [5.812, 2.814, 8.004], [4.359, -4.222, 8.832], [1.453, -4.222, 8.832], [7.265, -1.408, 8.832], [4.359, -1.408, 8.832], [1.453, -1.408, 8.832], [7.265, 1.407, 8.832], [4.359, 1.407, 8.832], [4.359, -7.037, 8.832], [10.171, -1.408, 8.832], [7.265, 4.222, 8.832], [7.265, -4.222, 8.832], [4.359, -5.63, 10.505], [10.17, 0.0, 10.506], [7.264, -2.818, 10.504], [4.357, -2.816, 10.507], [1.451, -2.815, 10.511], [7.265, -0.002, 10.509], [4.358, -0.002, 10.513], [1.452, 0.0, 10.511], [10.169, -2.816, 10.506], [7.264, 2.814, 10.51], [4.359, 2.813, 10.508], [2.902, -4.224, 11.331], [8.715, 1.406, 11.343], [5.81, -1.417, 11.336], [2.902, -1.414, 11.34], [8.716, 4.215, 11.344], [5.815, 1.402, 11.341], [2.908, 1.405, 11.336], [2.905, -7.038, 11.335], [8.717, -1.414, 11.338], [8.72, -4.233, 11.335], [5.812, -4.23, 11.326], [5.814, -5.633, 13.038], [2.903, -5.632, 13.031], [8.72, -2.82, 13.036], [5.81, -2.822, 13.03], [2.9, -2.815, 13.044], [8.716, -0.008, 13.039], [5.813, -0.01, 13.041], [2.905, -0.001, 13.042], [11.622, -2.814, 13.038], [8.715, 2.812, 13.053], [5.814, 2.808, 13.044], [4.351, -4.227, 13.678], [1.446, -4.23, 13.709], [7.263, -1.431, 13.739], [4.353, -1.416, 13.72], [1.431, -1.393, 13.745], [7.275, 1.379, 13.746], [4.37, 1.388, 13.716], [4.355, -7.034, 13.708], [10.168, -1.409, 13.752], [7.253, 4.222, 13.735], [7.267, -4.231, 13.687], [13.016, 1.544, 15.858], [13.93, -1.243, 15.808], [15.884, 0.948, 15.847], [17.866, 3.01, 15.885], [11.02, -0.58, 15.839], [14.994, -4.092, 15.795], [16.799, -1.845, 15.819], [18.809, 0.242, 15.776], [12.131, -3.434, 15.844], [14.958, 3.755, 15.812], [19.692, -2.56, 15.851], [13.033, -6.232, 15.817], [11.35, 1.139, 18.145], [12.305, -1.67, 18.139], [14.262, 0.43, 18.149], [16.171, 2.588, 18.155], [18.086, 4.712, 18.149], [13.318, -4.504, 18.138], [15.202, -2.364, 18.128], [17.157, -0.227, 18.132], [19.104, 1.869, 18.146], [16.2, -5.184, 18.131], [18.081, -3.031, 18.14], [20.045, -0.918, 18.131], [9.684, 0.734, 20.484], [10.652, -2.081, 20.484], [12.59, 0.03, 20.484], [14.527, 2.142, 20.484], [16.464, 4.253, 20.484], [11.621, -4.896, 20.484], [13.558, -2.784, 20.484], [15.496, -0.673, 20.484], [17.433, 1.438, 20.484], [14.527, -5.599, 20.484], [16.464, -3.488, 20.484], [18.402, -1.377, 20.484], [12.912, 1.673, 22.837], [13.881, -1.142, 22.837], [15.818, 0.969, 22.837], [17.756, 3.08, 22.837], [10.975, -0.439, 22.837], [14.85, -3.957, 22.837], [16.787, -1.846, 22.837], [18.724, 0.265, 22.837], [11.944, -3.254, 22.837], [14.85, 3.784, 22.837], [19.693, -2.55, 22.837], [12.912, -6.068, 22.837]]}, "structure_relaxed_by_DFT": {"cell_angstrom": [[2.906, -8.445, 0.0], [8.718, 5.63, 0.0], [0.0, 0.0, 28.337]], "elements": ["Mo", "Mo", "Mo", "Mo", "Mo", "Mo", "Mo", "Mo", "Mo", "Mo", "Mo", "C", "C", "C", "C", "C", "C", "C", "C", "C", "C", "C", "Mo", "Mo", "Mo", "Mo", "Mo", "Mo", "Mo", "Mo", "Mo", "Mo", "Mo", "C", "C", "C", "C", "C", "C", "C", "C", "C", "C", "C", "Mo", "Mo", "Mo", "Mo", "Mo", "Mo", "Mo", "Mo", "Mo", "Mo", "Mo", "C", "C", "C", "C", "C", "C", "C", "C", "C", "C", "C", "Mo", "Mo", "Mo", "Mo", "Mo", "Mo", "Mo", "Mo", "Mo", "Mo", "Mo", "C", "C", "C", "C", "C", "C", "C", "C", "C", "C", "C", "Ag", "Ag", "Ag", "Ag", "Ag", "Ag", "Ag", "Ag", "Ag", "Ag", "Ag", "Ag", "Ag", "Ag", "Ag", "Ag", "Ag", "Ag", "Ag", "Ag", "Ag", "Ag", "Ag", "Ag", "Ag", "Ag", "Ag", "Ag", "Ag", "Ag", "Ag", "Ag", "Ag", "Ag", "Ag", "Ag", "Ag", "Ag", "Ag", "Ag", "Ag", "Ag", "Ag", "Ag", "Ag", "Ag", "Ag", "Ag"], "positions_angstrom": [[4.364, -4.221, 5.885], [1.458, -4.221, 5.885], [7.27, -1.406, 5.885], [4.364, -1.406, 5.885], [1.458, -1.406, 5.885], [7.27, 1.409, 5.885], [4.364, 1.409, 5.885], [4.364, -7.036, 5.885], [10.176, -1.406, 5.885], [7.27, 4.224, 5.885], [7.27, -4.221, 5.885], [2.91, -2.814, 5.5], [8.722, 2.816, 5.5], [5.816, 0.001, 5.5], [2.91, 0.001, 5.5], [0.004, 0.001, 5.5], [5.816, 2.816, 5.5], [5.816, -5.629, 5.5], [2.91, -5.629, 5.5], [8.722, 0.001, 5.5], [8.722, -2.814, 5.5], [5.816, -2.814, 5.5], [5.812, -5.63, 8.004], [2.906, -5.63, 8.004], [8.718, -2.815, 8.004], [5.812, -2.815, 8.004], [2.906, -2.815, 8.004], [8.718, -0.0, 8.004], [5.812, -0.0, 8.004], [2.906, -0.0, 8.004], [0.0, -0.0, 8.004], [8.718, 2.814, 8.004], [5.812, 2.814, 8.004], [4.359, -4.222, 8.832], [1.453, -4.222, 8.832], [7.265, -1.408, 8.832], [4.359, -1.408, 8.832], [1.453, -1.408, 8.832], [7.265, 1.407, 8.832], [4.359, 1.407, 8.832], [4.359, -7.037, 8.832], [10.171, -1.408, 8.832], [7.265, 4.222, 8.832], [7.265, -4.222, 8.832], [4.359, -5.63, 10.518], [10.171, 0.001, 10.52], [7.265, -2.815, 10.519], [4.357, -2.812, 10.52], [1.452, -2.812, 10.524], [7.266, 0.0, 10.525], [4.36, -0.0, 10.526], [1.452, -0.0, 10.526], [10.17, -2.815, 10.522], [7.266, 2.814, 10.525], [4.36, 2.812, 10.52], [2.904, -4.214, 11.342], [8.718, 1.413, 11.358], [5.812, -1.407, 11.354], [2.903, -1.405, 11.36], [8.715, 4.222, 11.361], [5.815, 1.405, 11.36], [2.908, 1.407, 11.352], [2.905, -7.034, 11.35], [8.718, -1.407, 11.354], [8.719, -4.23, 11.348], [5.812, -4.224, 11.336], [5.816, -5.627, 13.025], [2.91, -5.622, 13.019], [8.713, -2.815, 13.024], [5.806, -2.818, 13.018], [2.9, -2.809, 13.039], [8.727, -0.002, 13.032], [5.819, -0.006, 13.044], [2.904, 0.006, 13.04], [11.616, -2.806, 13.033], [8.716, 2.82, 13.051], [5.81, 2.811, 13.041], [4.357, -4.223, 13.637], [1.455, -4.224, 13.682], [7.269, -1.418, 13.729], [4.358, -1.41, 13.713], [1.436, -1.386, 13.736], [7.279, 1.393, 13.736], [4.365, 1.4, 13.707], [4.355, -7.029, 13.693], [10.168, -1.405, 13.748], [7.253, 4.231, 13.717], [7.267, -4.218, 13.651], [13.016, 1.548, 15.811], [13.941, -1.252, 15.758], [15.881, 0.946, 15.791], [17.881, 3.005, 15.837], [11.026, -0.603, 15.79], [15.0, -4.106, 15.758], [16.794, -1.831, 15.786], [18.812, 0.234, 15.714], [12.158, -3.468, 15.804], [14.96, 3.768, 15.765], [19.666, -2.541, 15.806], [13.047, -6.241, 15.765], [11.352, 1.129, 18.081], [12.304, -1.674, 18.073], [14.259, 0.43, 18.082], [16.174, 2.588, 18.087], [18.078, 4.716, 18.081], [13.325, -4.514, 18.087], [15.196, -2.363, 18.072], [17.153, -0.217, 18.074], [19.109, 1.867, 18.08], [16.208, -5.19, 18.076], [18.076, -3.026, 18.087], [20.046, -0.915, 18.07], [9.684, 0.742, 20.372], [10.652, -2.073, 20.372], [12.59, 0.038, 20.372], [14.527, 2.15, 20.372], [16.464, 4.261, 20.372], [11.621, -4.888, 20.372], [13.558, -2.777, 20.372], [15.496, -0.665, 20.372], [17.433, 1.446, 20.372], [14.527, -5.591, 20.372], [16.464, -3.48, 20.372], [18.402, -1.369, 20.372], [12.912, 1.68, 22.725], [13.881, -1.134, 22.725], [15.818, 0.977, 22.725], [17.756, 3.088, 22.725], [10.975, -0.431, 22.725], [14.85, -3.949, 22.725], [16.787, -1.838, 22.725], [18.724, 0.273, 22.725], [11.944, -3.246, 22.725], [14.85, 3.792, 22.725], [19.693, -2.542, 22.725], [12.912, -6.06, 22.725]]}, "run_times": ["search of a film's placings with PET-MAD (136 atoms): 55 s on 16 vCPUs (Intel Xeon).", "r²SCAN+rVV10 relaxation of a slab, 5 runs (48 to 136 atoms): 72 to 328 s each on 16 vCPUs (AMD EPYC, Intel Xeon)."]}